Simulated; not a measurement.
{"formula": "C24H22Cu2I2N4", "space_group": "P-1", "property": "band gap", "method": {"name": "HSE06, without phonons or spin–orbit coupling, but for the values that name the coupling", "program": "dft", "known_error": "In our tests on 80 compounds of Cu or Ag, HSE06 missed the measured gap by 0.35 eV on average, and was usually too narrow."}, "notes": ["HSE06's band edges were sought on its k-mesh, at points where the ground state's bands lie at or near their edges, and where its own levels pointed to a narrower gap. So a place that symmetry doesn't fix is usually taken from those bands, and is only rough.", "The change that spin–orbit coupling makes to the gap is from HSE06 made self-consistent with it.", "Coordinates of k are in the reciprocal axes of the conventional cell.", "The remaining notes are on the crystal's structure and ground state.", "r²SCAN binds monovalent Cu in halides too weakly against divalent Cu and the metal, by 0.3 to 0.5 eV for each Cu atom in our tests against measurement. So it makes the real CuCl, CuBr and CuI unstable, and halides with less Cu too stable."], "values": {"band_gap_eV": 3.31, "gap_type": "indirect", "valence_top_at": "zone-boundary point k = (0, 0.5, 0)", "conduction_bottom_at": "zone-boundary point k = (0.5, 0.5, 0.5)", "least_direct_gap_eV": 3.37, "least_direct_gap_at": "near k = (0.41, 0.19, −0.37)", "band_gap_with_spin_orbit_eV": 3.27, "least_direct_gap_with_spin_orbit_eV": 3.34}, "structure": {"cell": {"a": 6.899, "b": 8.633, "c": 10.395, "alpha": 66.49, "beta": 86.43, "gamma": 78.12}, "sites": [["N", "2i", 0.1855, 0.2805, 0.256], ["N", "2i", 0.2244, 0.5426, 0.1098], ["H", "2i", 0.0506, 0.6283, 0.3217], ["H", "2i", 0.0629, 0.4113, 0.4365], ["H", "2i", 0.095, 0.8051, 0.0126], ["H", "2i", 0.2454, 0.0143, 0.155], ["H", "2i", 0.2214, 0.7503, 0.4357], ["H", "2i", 0.3504, 0.7481, 0.9799], ["H", "2i", 0.2947, 0.6129, 0.8157], ["H", "2i", 0.3126, 0.0794, 0.901], ["H", "2i", 0.2792, 0.7499, 0.1455], ["H", "2i", 0.3295, 0.3728, 0.7355], ["H", "2i", 0.4854, 0.2518, 0.4409], ["Cu", "2i", 0.0793, 0.104, 0.4089], ["C", "2i", 0.1463, 0.5003, 0.359], ["C", "2i", 0.1848, 0.4402, 0.2428], ["C", "2i", 0.2365, 0.7229, 0.0587], ["C", "2i", 0.2298, 0.278, 0.125], ["C", "2i", 0.25, 0.444, 0.0307], ["C", "2i", 0.2558, 0.143, 0.0809], ["C", "2i", 0.2843, 0.4836, 0.8889], ["C", "2i", 0.2922, 0.1809, 0.9398], ["C", "2i", 0.3027, 0.3487, 0.8451], ["C", "2i", 0.3319, 0.5013, 0.4292], ["C", "2i", 0.3437, 0.6398, 0.4637], ["C", "2i", 0.4906, 0.3613, 0.4662], ["I", "2i", 0.2003, 0.0081, 0.6601]], "relaxed_in": "r²SCAN+rVV10", "starting_structure": "a measured one from the Crystallography Open Database"}, "ground_state": {"method": "r²SCAN+rVV10", "program": "dft", "energy_above_hull_meV_per_atom": 158, "band_gap_eV": 2.17, "band_gap_with_spin_orbit_eV": 2.15, "magnetic_order": "none"}, "notes_on_the_results": {"notes": ["The remaining notes are on the crystal's structure and ground state.", "Its volume ends 6% smaller than in the measured structure from which it began. The calculation leaves out thermal and zero-point expansion."]}, "run_times": {"this_property": ["HSE06 single point with band energies (54 atoms, 24 k-points, bands at 7 k-points): 55 s on 32 vCPUs (AMD EPYC).", "HSE06 single point with band energies (54 atoms, 8 k-points, bands at 2 k-points): 41 s on 16 vCPUs (AMD EPYC).", "HSE06+SOC single point with band energies (54 atoms, 8 k-points, bands at 2 k-points): 3.1 min on 32 vCPUs (AMD EPYC).", "Together these used 2.3 vCPU-hours."]}}